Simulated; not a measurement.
{"formula": "Hf2Pd3Au3", "space_group": "R32", "property": "orbital make-up of the electronic states", "method": {"name": "r²SCAN, with Löwdin's projections of the states", "program": "our DFT code", "known_error": "In our tests on 61 crystals, our DFT code and VASP agreed within 0.05 eV on a centre and 1 point on a share nine times in ten, but another choice of orbitals often changes a share by 10 to 60% of itself, and typically moves a centre by 0.1 eV, or by 0.3 for an early metal's d and 0.7 for a metal's p."}, "notes": ["Our DFT code projects the states on free atoms' orbitals, made orthogonal by Löwdin's method, and our own script averages over energy, so counts and shares are approximate.", "A shell's centre is the mean energy of the middle 80% of its filled states, over all its element's atoms, and its marks are the means around their 10% and 90% points. Its count includes its share of the bonds, so a formally empty shell has one too.", "Energies are from the Fermi level, and states are counted down to −12 eV, or −17 for Hf 5d. A shell may have gaps between its marks, so its centre is a mean and needn't be a level. Weight in a distant band can pull a mark far out, and the centre too.", "Densities of states are of both spins, and are converged to about 5%, except beside narrow peaks and in dips. Those at the Fermi level are averaged over about 0.1 eV, so beside a steep edge they take in its tail.", "The rest of the states lies in shells that aren't named, such as most elements' outer s, or in no orbital, as between the atoms. Most metals' empty p shells aren't projected on, so their neighbours' counts and shares take in part of that weight.", "These states are calculated without spin–orbit coupling, which would split Au 5d and Hf 5d."], "values": {"filled_shells": {"Hf 5d": {"electrons_per_atom": 3.0, "centre_eV": -2.81, "lower_mark_eV": -6.0, "upper_mark_eV": -0.3}, "Pd 4d": {"electrons_per_atom": 9.3, "centre_eV": -2.92, "lower_mark_eV": -5.4, "upper_mark_eV": -1.7}, "Au 5d": {"electrons_per_atom": 9.6, "centre_eV": -4.97, "lower_mark_eV": -6.2, "upper_mark_eV": -2.5}}, "states_at_the_fermi_level_per_eV_per_atom": 0.41, "mean_states_per_eV_per_atom_in_ranges_from_the_fermi_level": {"−1.5 to 0 eV": 0.43, "−0.3 to 0 eV": 0.54, "0 to 0.3 eV": 0.24, "0 to 1.5 eV": 0.14}, "shares_at_the_fermi_level_percent": {"Hf 5d": 52, "Pd 4d": 16, "Au 5d": 6, "the rest": 25}, "states_at_the_fermi_level_per_eV_per_atom_of_its_element": {"Hf 5d": 0.85, "Pd 4d": 0.18, "Au 5d": 0.07}}, "structure": {"cell": {"a": 7.319, "c": 8.9}, "sites": [["Hf", "6c", 0, 0, 0.2467], ["Pd", "9d", 0.2504, 0, 0], ["Au", "9e", 0.7473, 0, 0.5]], "relaxed_in": "r²SCAN", "starting_structure": "a calculated one from the Alexandria database"}, "ground_state": {"method": "r²SCAN", "program": "our DFT code", "energy_above_hull_meV_per_atom": 50, "magnetic_order": "none"}, "notes_on_the_results": {"notes": ["Within 1.5 eV of the Fermi level the density of states, per eV and atom and averaged over about 0.1 eV, is highest (0.68) at the lower end of that range. Within 1.5 eV of the Fermi level it is lowest (0.054) at +0.95 eV."]}, "run_times": {"this_property": ["Our DFT code, r²SCAN single point with density of states (8 atoms, 7×7×7 k-mesh, 13×13×13 k-mesh for the density of states): 63 s on 16 vCPUs (Intel Xeon)."]}}